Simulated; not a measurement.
{"formula": "LaNi4Ge2", "space_group": "R-3m", "property": "electric field gradients and quadrupole couplings", "method": {"name": "r²SCAN", "program": "our DFT code", "known_error": "In our tests on 74 crystals, 83 quadrupole couplings of various elements lay typically 10% from the measured ones, and within 25% four times in five, though small ones can be far off."}, "notes": ["The gradients are for atoms at rest. Vzz is the tensor's principal value of largest size. A coupling is the size of eQVzz/h, for the isotope's tabulated quadrupole moment Q (Stone, IAEA, INDC(NDS)-0833, 2021). A site's number counts its element's sites in the structure's order."], "caution": "Some of these results are doubtful; see the notes after them.", "structure": {"cell": {"a": 4.011, "c": 23.214}, "sites": [["La", "3a", 0, 0, 0], ["Ni", "6c", 0, 0, 0.1436], ["Ni", "6c", 0, 0, 0.4457], ["Ge", "6c", 0, 0, 0.2439]], "relaxed_in": "r²SCAN", "starting_structure": "a calculated one from the Alexandria database"}, "values": {"sites": {"La": {"Vzz_1e21_V_per_m2": -5.11, "asymmetry": 0.0, "Vzz_axis": "along c (towards a neighbouring Ni)", "isotope": "139La", "quadrupole_coupling_size_MHz": 25.5, "highest_NQR_line_MHz": 5.46}, "Ni1": {"Vzz_1e21_V_per_m2": 1.44, "asymmetry": 0.0, "isotope": "61Ni", "quadrupole_coupling_size_MHz": 5.64, "highest_NQR_line_MHz": 2.82}, "Ni2": {"Vzz_1e21_V_per_m2": null}, "Ge": {"Vzz_1e21_V_per_m2": -3.1, "asymmetry": 0.0, "isotope": "73Ge", "quadrupole_coupling_size_MHz": 14.7, "highest_NQR_line_MHz": 2.45}}}, "ground_state": {"method": "r²SCAN", "program": "our DFT code", "energy_above_hull_meV_per_atom": 47, "magnetic_order": "none"}, "notes_on_the_results": {"notes": ["In 10²¹ V/m², Vzz comes out as −0.04 (asymmetry 0.00) at Ni2. That isn't given as a value, since it changes much with the k-points.", "The gradient at Ni1 is less sure than the known error says. In our repeats of gradients over 0.3 × 10²¹ V/m² that passed our other checks, our DFT code's and VASP's sizes differed by over a quarter at 17 of 48 sites of Ni and 12 of 44 of Ir, against 4% of all others.", "At Ni1 and Ge, a coarser mesh of k-points may change the gradient by up to a quarter, or by 0.04 × 10²¹ V/m² where it is small."]}, "run_times": {"this_property": ["Our DFT code, r²SCAN single point with electric field gradients (7 atoms, 4,000 k-points): 19 s on 16 vCPUs (Intel Xeon).", "Our DFT code, r²SCAN single point with electric field gradients (7 atoms, 2,048 k-points): 86 s on 4 vCPUs (Intel Xeon).", "Together these used 11 vCPU-minutes."]}}